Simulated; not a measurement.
{"formula": "Co3V(PO4)4", "space_group": "Pm", "property": "orbital make-up of the electronic states", "method": {"name": "r²SCAN+U (U = 2.3 eV on Co and 1 eV on V), with Löwdin's projections of the states", "program": "our DFT code", "known_error": "In our tests on eleven compounds of Cr to Ni, VASP's U, which acts on other orbitals than our DFT code's, gave the d states 1 to 9 points more of the valence edge, in one made the lowest empty state another band's, and moved the d states' centre up by up to 0.4 eV and the anion's p down by up to 0.6 in the five where those were compared, while another choice of orbitals often changes a share by 10 to 60% of itself."}, "notes": ["Our DFT code projects the states on free atoms' orbitals, made orthogonal by Löwdin's method, and our own script averages over energy, so counts and shares are approximate.", "A shell's centre is the mean energy of the middle 80% of its filled states, over all its element's atoms, and its marks are the means around their 10% and 90% points. Its count includes its share of the bonds, so a formally empty shell has one too.", "What a shell has below the lowest energy that is counted, as in the 2s bands of N, O and F, is left out, so its count can be short.", "Energies are from the valence-band top, and states are counted down to −12 eV. A shell may have gaps between its marks, so its centre is a mean and needn't be a level. Weight in a distant band can pull a mark far out, and the centre too.", "The U lowers the filled states of the shell that it acts on and raises the empty ones, so these figures depend on its size.", "The shares of the highest filled and the lowest empty state are means over any states that are degenerate with them. Those within 0.3 eV can differ, since a flatter band nearby can outweigh that state.", "The rest of the states lies in shells that aren't named, such as most elements' outer s, or in no orbital, as between the atoms. Most metals' empty p shells aren't projected on, so their neighbours' counts and shares take in part of that weight.", "The remaining notes are on the crystal's structure and ground state.", "In our tests on oxides, the gap in r²SCAN with a U missed measured ones by 0.5 eV on average, and was about as often too wide as too narrow.", "r²SCAN+U can choose the wrong magnetic order, or give one to a crystal that really has none."], "caution": "The crystal's structure or ground state is in some doubt; see the notes after the results.", "structure": {"cell": {"a": 4.78, "b": 5.791, "c": 9.737, "beta": 91.52}, "sites": [["Co", "1a", 0, 0, 0], ["Co", "1a", 0.4108, 0, 0.5078], ["Co", "1b", 0.5277, 0.5, 0.0488], ["V", "1b", 0.9307, 0.5, 0.5476], ["P", "1a", 0.5573, 0, 0.1809], ["P", "1a", 0.8743, 0, 0.6846], ["P", "1b", 0.0712, 0.5, 0.8702], ["P", "1b", 0.3434, 0.5, 0.3698], ["O", "1a", 0.1853, 0, 0.6724], ["O", "1a", 0.2422, 0, 0.1513], ["O", "1a", 0.6194, 0, 0.3318], ["O", "1a", 0.7983, 0, 0.838], ["O", "1b", 0.1213, 0.5, 0.7113], ["O", "1b", 0.3011, 0.5, 0.2169], ["O", "1b", 0.6572, 0.5, 0.4096], ["O", "1b", 0.7588, 0.5, 0.8872], ["O", "2c", 0.1893, 0.298, 0.4434], ["O", "2c", 0.2255, 0.2937, 0.9384], ["O", "2c", 0.7025, 0.2078, 0.1055], ["O", "2c", 0.7299, 0.2116, 0.6128]], "relaxed_in": "r²SCAN+U (U = 2.3 eV on Co and 1 eV on V)", "starting_structure": "a calculated one from the Alexandria database"}, "values": {"filled_shells": {"Co 3d": {"electrons_per_atom": 6.9, "centre_eV": -4.52, "lower_mark_eV": -7.7, "upper_mark_eV": -1.0}, "V 3d": {"electrons_per_atom": 2.9, "centre_eV": -3.62, "lower_mark_eV": -7.6, "upper_mark_eV": -0.3}, "P 3p": {"electrons_per_atom": 1.0, "centre_eV": -6.13, "lower_mark_eV": -7.7, "upper_mark_eV": -3.2}, "O 2p": {"electrons_per_atom": 5.0, "centre_eV": -4.01, "lower_mark_eV": -7.6, "upper_mark_eV": -1.5}}, "shares_within_0.3_eV_of_the_valence_band_top_percent": {"Co 3d": 52, "O 2p": 29, "V 3d": 16, "P 3p": 1, "the rest": 1}, "shares_within_0.3_eV_of_the_conduction_band_bottom_percent": {"Co 3d": 76, "O 2p": 20, "V 3d": 2, "P 3p": 1, "the rest": 2}, "shares_of_the_highest_filled_state_percent": {"Co 3d": 50, "O 2p": 33, "V 3d": 15, "P 3p": 1, "the rest": 1}, "shares_of_the_lowest_empty_state_percent": {"Co 3d": 76, "O 2p": 20, "P 3p": 1, "V 3d": 1, "the rest": 2}, "other_spins_edge_below_the_valence_band_top_eV": 0.44, "other_spins_edge_above_the_conduction_band_bottom_eV": 0.03, "top_and_bottom_have_opposite_spins": true}, "ground_state": {"method": "r²SCAN+U", "program": "our DFT code", "energy_above_hull_meV_per_atom": 78, "magnetic_order": "ferrimagnetic", "kind_of_order_is_decided_in_this_method": false}, "notes_on_the_results": {"notes": ["The remaining notes are on the crystal's structure and ground state.", "The electrons with a U may settle in several states, and this is the lowest that a search found in this cell."]}, "run_times": {"this_property": ["Our DFT code, r²SCAN+U single point with density of states (24 atoms, 90 k-points, 720-point k-mesh for the density of states, spin-polarised): 3.1 min on 16 vCPUs (AMD EPYC)."]}}